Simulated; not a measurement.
{"property": "hyperfine couplings of a paramagnetic defect, as ESR and ENDOR would see them", "host": "zinc-blende GaAs", "formula": "GaAs", "defect": "Ga on a site of As next to Se on a site of As", "symbol": "Ga_As–Se_As", "charge": 1, "spin_S": "1", "method": "Every coupling is calculated by DFT, and not measured, in the plane-wave PAW program VASP 6.6.1 (a patched build), with the tensors as in Szász, Hornos, Marsman and Gali (Phys. Rev. B 88, 075202). Each is under its method's name: the screened hybrid HSE06; DD-PBE0, an unscreened hybrid with a share of 1/ε∞ = 0.086 of exact exchange (with ε∞ from r²SCAN in our DFT code); the meta-GGA r²SCAN; or the GGA PBEsol. With less exact exchange a trapped carrier tends to spread further. The cell has 216 sites, on r²SCAN's lattice from our DFT code, with one mean-value k-point, a cutoff of 280 eV and the PAW files As_GW, Ga_GW and Se_GW. The starting structure and the spin came from an earlier search over sites, shapes and spins, in r²SCAN and HSE06 in our DFT code. HSE06 relaxed it at that spin, aiming at forces under 0.05 eV/Å. Each method was then made self-consistent at that one structure and spin, from HSE06's orbitals. To show the one k-point's error, which is probably smaller in the hybrids, PBEsol was also run on a 2×2×2 Monkhorst–Pack mesh. It leaves out the frozen core's polarisation at As, Ga and Se. No quadrupole coupling is given for Ga, as the field gradient there depends too much on the PAW file or on spin–orbit coupling. No zero-field splitting is given, since this method can't give one for spins on heavier atoms or on separate anions. The calculation is scalar-relativistic, with no spin–orbit coupling, and so has no g shift and no orbital term. It has no vibrations either. Nuclear spins, moments and abundances are from EasySpin's table, after Stone (IAEA INDC(NDS)-0658 and 0650).", "lab_check": "For nuclei other than transition-metal guests' own, the method passed its check against 73 measured couplings of 45 centres: HSE06's median error in a coupling's size was 7%, with 65 within 30%. DD-PBE0's was 7%, r²SCAN's 10% and PBEsol's 19%. HSE06's median error in 16 measured quadrupole couplings' sizes was 8%, and 58 of 71 centres had the point group of their source's model. Signs weren't checked, and many of the measured values were read from abstracts or from others' tables. Another 8 measured centres have no finished calculation.", "known_error": "In tests in HSE06 on a few centres, the largest coupling of the atom with the most spin changed by up to 7% in a cell twice as large (5 centres, in SiC, AlN, Si₃N₄ and HfO₂), by up to 3% with a higher cutoff and finer grids (9 centres), and by under 1% when relaxed further (10). In the first two of those tests, weaker couplings changed by up to 11% and 6%. All of those were at the Γ point. For five more centres in smaller cells of InGaZnO₄, In₂O₃ and ZnO, three of them at a mean-value point, the higher cutoff and finer grids changed none by over 4%. In narrower gaps the spin reaches further, and the errors are larger: for Se⁺ in Si, in PBEsol, 512 sites on a mesh changed the nearest Si's coupling by about 20%, and a weaker one by over a factor of two. Each PAW file was tested on a few small radicals or free ions, against all-electron X2C in PySCF in the same functional, with the coupling's operator by our own code. Each isotope below has VASP's error in a for the worst test with s-like spin, and for the worst with pure p or d spin, whose a comes from polarisation alone, where there was such a test. Those errors are percentages of the all-electron HSE06 value, and a positive one lies on the side away from zero. With p or d spin, much of r²SCAN's and PBEsol's difference from HSE06 in a is this error in the core's treatment, so b and the atoms' spins compare the functionals more fairly. The field gradients weren't tested in that way. Quadrupole couplings of B, Zn, Ga, Ge and In may be somewhat off. Searching 61 defects again, with three times the random moves, found a lower state at 7 of their 183 stable charges (4%).", "definitions": "Couplings are for H = S·A·I, with the state's whole spin S, and include the sign of the isotope's magnetic moment. The isotropic part a is the contact term. The axial part b is half of the dipolar principal value of largest size, so an axial tensor has a + 2b along its axis and a − b across it. At g = 2, 28.0 MHz splits a line by 1 mT. Vzz is the electric field gradient's principal value of largest size, and η is |Vxx − Vyy|/|Vzz|. In the methods other than HSE06, b and Vzz are from the principal values whose axes lie nearest to HSE06's. An atom's spin is the net spin, in electrons, of all the space that is nearer to it than to any other atom, so a vacancy's is shared among its neighbours. The parts by angular momentum are those within its PAW sphere, which misses much of a diffuse orbital and can take in some of a neighbour's. Places are in Å from the defect's middle. They and the axes are in the Cartesian frame of the primitive cell below. A small v is a vacancy.", "notes": ["Another state, with S = 0, was relaxed too, and in HSE06 lies 0.01 eV above this one, which is too close to tell which is the ground state."], "structure_in_HSE06": {"in_words": "One Ga lies on a 4-fold site of As, with 4 Ga at 2.39 to 2.53 Å. One Se lies on a 4-fold site of As, with 4 Ga at 2.52 to 2.59 Å. Those two atoms are 4.03 Å apart.", "atoms_as_element_x_y_z_spin": ["Ga -1.42 1.42 -0.01 0.49", "Se 1.42 -1.42 0.01 0.01", "Ga -0.09 0.09 1.46 0.01", "Ga -0.06 2.95 -1.47 0.18", "Ga -2.95 0.06 -1.47 0.18", "Ga 2.88 -2.87 1.47 0.00", "Ga -2.92 2.92 1.38 0.18", "Ga -0.09 -2.85 -1.47 0.00", "Ga 2.85 0.09 -1.47 0.00"]}, "spin_on_all_atoms_by_element": {"HSE06": {"As": 0.77, "Ga": 1.22, "Se": 0.01}, "DD-PBE0": {"As": 0.86, "Ga": 1.13, "Se": 0.01}, "r²SCAN": {"As": 0.85, "Ga": 1.14, "Se": 0.01}, "PBEsol": {"As": 0.94, "Ga": 1.04, "Se": 0.01}, "PBEsol on the mesh": {"As": 0.92, "Ga": 1.06, "Se": 0.01}}, "isotopes": {"⁶⁹Ga": {"I": "3/2", "γ/2π_MHz/T": 10.248, "Q_barn": 0.171, "natural_abundance_percent": 60.108, "tests_on_radicals": {"with s-like spin": {"all_electron_a_in_HSE06_MHz": 1783, "VASP's_error_percent": {"HSE06": 1, "r²SCAN": -4, "PBEsol": 1}}, "with pure p spin": {"all_electron_a_in_HSE06_MHz": -310, "VASP's_error_percent": {"HSE06": 6, "r²SCAN": 39, "PBEsol": 2}}, "VASP's_error_in_b_in_HSE06_percent": 3}}, "⁷⁷Se": {"I": "1/2", "γ/2π_MHz/T": 8.157, "natural_abundance_percent": 7.63, "tests_on_radicals": {"with s-like spin": {"all_electron_a_in_HSE06_MHz": 1098, "VASP's_error_percent": {"HSE06": 2, "r²SCAN": -3, "PBEsol": 5}}, "with pure p spin": {"all_electron_a_in_HSE06_MHz": -26.3, "VASP's_error_percent": {"HSE06": 36, "r²SCAN": 220, "PBEsol": -86}}, "VASP's_error_in_b_in_HSE06_percent": 2}}, "⁷⁵As": {"I": "3/2", "γ/2π_MHz/T": 7.315, "Q_barn": 0.314, "natural_abundance_percent": 100.0, "tests_on_radicals": {"with s-like spin": {"all_electron_a_in_HSE06_MHz": 1127, "VASP's_error_percent": {"HSE06": 2, "r²SCAN": -3, "PBEsol": 3}}, "with pure p spin": {"all_electron_a_in_HSE06_MHz": -25.0, "VASP's_error_percent": {"HSE06": 43, "r²SCAN": 218, "PBEsol": -30}}, "VASP's_error_in_b_in_HSE06_percent": 1}}}, "about_the_shells": "No symmetry was imposed on the runs. The approximate point group has those of the crystal's operations that keep the nearby atoms within 0.07 Å (0.2 Å in a flexible network, if its bonds match), and the main spins and their couplings within 15%, in HSE06 or on a mesh if one was run. Spins and tensors are averaged over it, since the supercell and its k-point often have less symmetry than the defect. Where they split like nuclei by more than that, the group found is too low. A shell is the nuclei of one element that lie about as far from the defect's middle and whose principal values match within about 5% of the largest, by symmetry or by chance. Its values are their mean, and its place, neighbours and axis are those of one of them. Only the defect's own atoms, those with the most spin and the most strongly coupled are given, and none that lies nearly as close to the defect's image in the next cell. The values are for one frozen structure, whose spin can be gathered on fewer atoms than ESR finds. A real centre that hops or tunnels between like distortions shows their average, and one on another of the host's sites may differ.", "approximate_point_group": "Cs", "shells": [{"nucleus": "⁶⁹Ga", "count": 1, "role": "the defect's own and the one with the most spin in HSE06", "place_Å": "-1.42 1.42 -0.01", "neighbours": "4 Ga at 2.39 to 2.53 Å", "spin_on_each_atom": {"HSE06": 0.487, "DD-PBE0": 0.426, "r²SCAN": 0.444, "PBEsol": 0.368, "PBEsol on the mesh": 0.368}, "spin_in_its_sphere_in_HSE06": {"s": -0.002, "p": 0.411, "d": 0.02}, "isotropic_a_MHz": {"DD-PBE0": -59.0, "PBEsol": -17.4, "PBEsol on the mesh": -19.7}, "axial_b_MHz": {"HSE06": -40.1, "DD-PBE0": -34.9, "r²SCAN": -38.6, "PBEsol": -29.7, "PBEsol on the mesh": -25.8}, "principal_values_in_HSE06_MHz": [-171, -52.3, -49.6], "axis_of_b_in_HSE06": "0.59 -0.59 0.55"}, {"nucleus": "⁷⁷Se", "count": 1, "role": "the defect's own", "place_Å": "1.42 -1.42 0.01", "from_the_nearest_atom_with_the_most_spin_Å": 4.03, "neighbours": "4 Ga at 2.52 to 2.59 Å", "spin_on_each_atom": {"HSE06": 0.008, "DD-PBE0": 0.01, "r²SCAN": 0.01, "PBEsol": 0.011, "PBEsol on the mesh": 0.014}, "spin_in_its_sphere_in_HSE06": {"p": 0.006}, "isotropic_a_MHz": {"HSE06": -0.53, "DD-PBE0": -0.36, "r²SCAN": 2.32, "PBEsol": 0.55, "PBEsol on the mesh": 0.78}, "axial_b_MHz": {"HSE06": 2.4, "DD-PBE0": 2.58, "r²SCAN": 2.66, "PBEsol": 2.7, "PBEsol on the mesh": 2.78}, "principal_values_in_HSE06_MHz": [4.27, -3.16, -2.68], "axis_of_b_in_HSE06": "-0.53 0.53 0.66"}, {"nucleus": "⁶⁹Ga", "count": 2, "place_Å": "-2.95 0.06 -1.47", "from_the_nearest_atom_with_the_most_spin_Å": 2.51, "neighbours": "3 As at 2.43 to 2.47 Å and 1 Ga at 2.51 Å", "spin_on_each_atom": {"HSE06": 0.18, "DD-PBE0": 0.159, "r²SCAN": 0.163, "PBEsol": 0.14, "PBEsol on the mesh": 0.138}, "spin_in_its_sphere_in_HSE06": {"s": 0.02, "p": 0.132, "d": 0.016}, "isotropic_a_MHz": {"HSE06": 132, "DD-PBE0": 122, "r²SCAN": 117, "PBEsol": 121, "PBEsol on the mesh": 116}, "axial_b_MHz": {"HSE06": 28.8, "DD-PBE0": 24.7, "r²SCAN": 27.1, "PBEsol": 20.7, "PBEsol on the mesh": 20.2}, "principal_values_in_HSE06_MHz": [190, 104, 103], "axis_of_b_in_HSE06": "0.59 0.58 0.56"}, {"nucleus": "⁶⁹Ga", "count": 1, "place_Å": "-2.92 2.92 1.38", "from_the_nearest_atom_with_the_most_spin_Å": 2.53, "neighbours": "3 As at 2.43 to 2.46 Å and 1 Ga at 2.53 Å", "spin_on_each_atom": {"HSE06": 0.181, "DD-PBE0": 0.158, "r²SCAN": 0.163, "PBEsol": 0.138, "PBEsol on the mesh": 0.134}, "spin_in_its_sphere_in_HSE06": {"s": 0.019, "p": 0.13, "d": 0.016}, "isotropic_a_MHz": {"HSE06": 124, "DD-PBE0": 112, "r²SCAN": 108, "PBEsol": 110, "PBEsol on the mesh": 105}, "axial_b_MHz": {"HSE06": 28.4, "DD-PBE0": 24.2, "r²SCAN": 26.6, "PBEsol": 20.2, "PBEsol on the mesh": 19.3}, "principal_values_in_HSE06_MHz": [181, 96.4, 95.1], "axis_of_b_in_HSE06": "-0.57 0.57 0.59"}, {"nucleus": "⁶⁹Ga", "count": 1, "caution": "Some of these results are doubtful; see the notes after them.", "place_Å": "-0.09 0.09 1.46", "from_the_nearest_atom_with_the_most_spin_Å": 2.39, "neighbours": "1 Ga at 2.39 Å, 2 As at 2.45 to 2.46 Å and 1 Se at 2.59 Å", "spin_on_each_atom": {"HSE06": 0.007, "DD-PBE0": 0.01, "r²SCAN": 0.007, "PBEsol": 0.013, "PBEsol on the mesh": 0.025}, "spin_in_its_sphere_in_HSE06": {"s": -0.01, "p": -0.005, "d": 0.01}, "isotropic_a_MHz": {"HSE06": -75.9, "DD-PBE0": -60.6, "r²SCAN": -50.9, "PBEsol": -47.9, "PBEsol on the mesh": -28.8}, "axial_b_MHz": {"HSE06": 0.97, "DD-PBE0": 0.9, "r²SCAN": 0.97, "PBEsol": 0.82, "PBEsol on the mesh": -0.83}, "principal_values_in_HSE06_MHz": [-77.6, -76.2, -74.0], "axis_of_b_in_HSE06": "0.67 -0.67 -0.31", "notes_on_the_results": {"caution": ["Between the one k-point and the mesh, PBEsol differs by over a third in this shell's largest hyperfine coupling, so every method is rough there."]}}, {"nucleus": "⁷⁵As", "count": 2, "place_Å": "1.36 1.46 -2.84", "from_the_nearest_atom_with_the_most_spin_Å": 3.97, "neighbours": "4 Ga at 2.45 to 2.48 Å", "spin_on_each_atom": {"HSE06": 0.065, "DD-PBE0": 0.065, "r²SCAN": 0.065, "PBEsol": 0.063, "PBEsol on the mesh": 0.056}, "spin_in_its_sphere_in_HSE06": {"s": 0.002, "p": 0.036, "d": 0.001}, "isotropic_a_MHz": {"HSE06": 20.9, "DD-PBE0": 17.3, "r²SCAN": 25.5, "PBEsol": 17.8, "PBEsol on the mesh": 18.7}, "axial_b_MHz": {"HSE06": 11.9, "DD-PBE0": 11.6, "r²SCAN": 11.9, "PBEsol": 10.8, "PBEsol on the mesh": 9.32}, "principal_values_in_HSE06_MHz": [44.7, 9.57, 8.28], "axis_of_b_in_HSE06": "0.70 -0.21 -0.69", "quadrupole_coupling_eQVzz/h_MHz": {"HSE06": -23.0, "DD-PBE0": -22.4, "r²SCAN": -22.1, "PBEsol": -21.6, "PBEsol on the mesh": -17.3}, "η_in_HSE06": 0.3}, {"nucleus": "⁷⁵As", "count": 2, "place_Å": "-4.28 1.45 2.82", "from_the_nearest_atom_with_the_most_spin_Å": 4.02, "neighbours": "4 Ga at 2.45 to 2.47 Å", "spin_on_each_atom": {"HSE06": 0.066, "DD-PBE0": 0.066, "r²SCAN": 0.066, "PBEsol": 0.064, "PBEsol on the mesh": 0.057}, "spin_in_its_sphere_in_HSE06": {"s": 0.002, "p": 0.036, "d": 0.001}, "isotropic_a_MHz": {"HSE06": 18.0, "DD-PBE0": 14.7, "r²SCAN": 22.6, "PBEsol": 15.7, "PBEsol on the mesh": 16.6}, "axial_b_MHz": {"HSE06": 12.2, "DD-PBE0": 11.8, "r²SCAN": 12.2, "PBEsol": 11.0, "PBEsol on the mesh": 9.41}, "principal_values_in_HSE06_MHz": [42.4, 6.46, 5.04], "axis_of_b_in_HSE06": "-0.68 -0.21 0.70", "quadrupole_coupling_eQVzz/h_MHz": {"HSE06": 18.4, "DD-PBE0": 16.7, "r²SCAN": 16.6, "PBEsol": 14.7, "PBEsol on the mesh": 14.8}, "η_in_HSE06": 0.61}, {"nucleus": "⁷⁵As", "count": 2, "place_Å": "1.37 4.29 0.00", "from_the_nearest_atom_with_the_most_spin_Å": 4.01, "neighbours": "4 Ga at 2.45 to 2.47 Å", "spin_on_each_atom": {"HSE06": 0.065, "DD-PBE0": 0.064, "r²SCAN": 0.065, "PBEsol": 0.062, "PBEsol on the mesh": 0.055}, "spin_in_its_sphere_in_HSE06": {"s": 0.002, "p": 0.036, "d": 0.001}, "isotropic_a_MHz": {"HSE06": 16.3, "DD-PBE0": 13.4, "r²SCAN": 21.0, "PBEsol": 14.5, "PBEsol on the mesh": 15.5}, "axial_b_MHz": {"HSE06": 12.1, "DD-PBE0": 11.6, "r²SCAN": 12.0, "PBEsol": 10.8, "PBEsol on the mesh": 9.24}, "principal_values_in_HSE06_MHz": [40.5, 4.94, 3.62], "axis_of_b_in_HSE06": "0.70 0.68 0.20", "quadrupole_coupling_eQVzz/h_MHz": {"HSE06": 18.4, "DD-PBE0": 16.3, "r²SCAN": 16.3, "PBEsol": 14.1, "PBEsol on the mesh": 14.4}, "η_in_HSE06": 0.81}], "agreement_between_methods": {"about": "Each is against HSE06. The overlap is 1 − Σ|s − s′|/Σ(|s| + |s′|) over all atoms, and is 1 where their spins are the same. The counts and the mean are over the shells above that have a principal value of 5 MHz or more in HSE06, and the mean is of the changes' sizes, in the principal value whose axis lies nearest to that of HSE06's largest.", "DD-PBE0": {"overlap_of_the_atoms'_spins": 0.94, "shells_with_the_same_sign_of_a": "7 of 7", "same_strongest_shell": true, "mean_change_in_the_largest_principal_value_percent": 14}, "r²SCAN": {"overlap_of_the_atoms'_spins": 0.95, "shells_with_the_same_sign_of_a": "7 of 7", "same_strongest_shell": false, "mean_change_in_the_largest_principal_value_percent": 14}, "PBEsol": {"overlap_of_the_atoms'_spins": 0.87, "shells_with_the_same_sign_of_a": "7 of 7", "same_strongest_shell": true, "mean_change_in_the_largest_principal_value_percent": 22}}, "host_crystal": {"space_group": "F-43m", "primitive_cell_Å": ["2.8340 -2.8341 0.0000", "-2.8340 0.0000 -2.8340", "2.8340 2.8341 0.0000"], "supercell_matrix": [[3, 6, 3], [3, 0, 3], [3, 0, -3]], "nearest_image_Å": 17}, "run_times": ["a rough start in PBEsol or PBEsol+U, an HSE06 relaxation, and the couplings in HSE06 and then in the three other methods, and in PBEsol on a mesh, in VASP (216 atoms): 6,606 s on 32 vCPUs (Intel Xeon).", "a rough start in PBEsol or PBEsol+U and an HSE06 relaxation of the other state, in VASP (216 atoms): 2,457 s on 32 vCPUs (AMD EPYC)."]}